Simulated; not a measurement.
{"formula": "C15H14BrN3O2S", "space_group": "P-1", "property": "band gap", "method": {"name": "HSE06, without phonons or spin–orbit coupling, but for the values that name the coupling", "program": "dft", "known_error": ""}, "notes": ["HSE06's band edges were sought on its k-mesh, at points where the ground state's bands lie at or near their edges, and where its own levels pointed to a narrower gap. So a place that symmetry doesn't fix is usually taken from those bands, and is only rough.", "Coordinates of k are in the reciprocal axes of the conventional cell."], "values": {"band_gap_eV": 3.11, "gap_type": "indirect, but nearly direct", "valence_top_at": "near k = (0.26, 0.35, 0.1)", "conduction_bottom_at": "zone-boundary point k = (0.5, −0.5, 0.5)", "least_direct_gap_eV": 3.14, "least_direct_gap_at": "near k = (0.45, 0.27, −0.32)", "band_gap_with_spin_orbit_eV": 3.11}, "structure": {"cell": {"a": 6.078, "b": 10.53, "c": 12.342, "alpha": 99.91, "beta": 91.29, "gamma": 106.11}, "sites": [["C", "2i", 0.0029, 0.2585, 0.0542], ["C", "2i", 0.079, 0.1125, 0.894], ["C", "2i", 0.0893, 0.858, 0.1697], ["C", "2i", 0.1229, 0.169, 0.0063], ["C", "2i", 0.1545, 0.7111, 0.0109], ["C", "2i", 0.2066, 0.7692, 0.1225], ["C", "2i", 0.2576, 0.5187, 0.3573], ["C", "2i", 0.2787, 0.8898, 0.3464], ["C", "2i", 0.2998, 0.5834, 0.4667], ["C", "2i", 0.2996, 0.1388, 0.0684], ["C", "2i", 0.3353, 0.2777, 0.5753], ["C", "2i", 0.3764, 0.3454, 0.6844], ["C", "2i", 0.405, 0.8035, 0.6741], ["C", "2i", 0.4196, 0.5537, 0.2815], ["C", "2i", 0.502, 0.6865, 0.5], ["H", "2i", 0.0419, 0.3047, 0.1404], ["H", "2i", 0.1001, 0.4381, 0.3319], ["H", "2i", 0.1361, 0.9856, 0.7708], ["H", "2i", 0.1797, 0.5537, 0.5274], ["H", "2i", 0.1776, 0.1981, 0.5486], ["H", "2i", 0.2215, 0.7837, 0.353], ["H", "2i", 0.2487, 0.3185, 0.7429], ["H", "2i", 0.282, 0.9517, 0.427], ["H", "2i", 0.3311, 0.7424, 0.1711], ["H", "2i", 0.301, 0.2461, 0.3485], ["H", "2i", 0.4036, 0.0817, 0.0224], ["H", "2i", 0.3866, 0.5017, 0.1964], ["H", "2i", 0.3738, 0.8902, 0.8315], ["H", "2i", 0.4497, 0.9138, 0.3156], ["O", "2i", 0.1185, 0.9211, 0.2762], ["O", "2i", 0.1988, 0.0304, 0.8468], ["N", "2i", 0.3426, 0.1825, 0.1729], ["N", "2i", 0.472, 0.8432, 0.7829], ["N", "2i", 0.4516, 0.2489, 0.3881], ["S", "2i", 0.1603, 0.8284, 0.6263], ["Br", "2i", 0.2932, 0.5759, 0.9517]], "relaxed_in": "r²SCAN+rVV10", "starting_structure": "a measured one from the Crystallography Open Database"}, "ground_state": {"method": "r²SCAN+rVV10", "program": "dft", "energy_above_hull_meV_per_atom": 284, "band_gap_eV": 2.36, "magnetic_order": "none"}, "notes_on_the_results": {"notes": ["Spin–orbit coupling doesn't change the gap in r²SCAN on this structure, and so is taken not to change HSE06's.", "The remaining notes are on the crystal's structure and ground state.", "Its volume ends 6% smaller than in the measured structure from which it began. The calculation leaves out thermal and zero-point expansion."]}, "run_times": {"this_property": ["HSE06 single point with band energies (72 atoms, 12 k-points, bands at 6 k-points): 50 s on 32 vCPUs (Intel Xeon).", "r²SCAN single point, 2 runs (72 atoms): 19 s (16 k-points) and 27 s (60 k-points) on 16 vCPUs (Intel Xeon).", "r²SCAN single point with band energies, 3 runs (72 atoms, 16 k-points): from 17 s (bands at 30 k-points) to 32 s (bands at 90 k-points) on 16 vCPUs (Intel Xeon), summing to 73 s.", "r²SCAN+SOC single point with band energies (72 atoms, 16 k-points, with a search for the band edges over many further k-points): 78 s on 16 vCPUs (Intel Xeon).", "Together these used 79 vCPU-minutes.", "Of these, the runs added for a study of the band edges with spin–orbit coupling (methods run: r²SCAN, r²SCAN+SOC) used 53 vCPU-minutes.", "A calculation may also rest on runs that weren't added for it."]}}